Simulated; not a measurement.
{"formula": "K4NaMn3Br12", "space_group": "Im-3m", "property": "magnetic ordering temperature, exchange couplings and magnons", "method": {"name": "r²SCAN linear response, with a classical Monte Carlo", "program": "The DFT code and UppASD 6.0.2"}, "notes": ["The spins are turned slightly, with all the electrons free to relax, and the energy is mapped on E = −Σ J e·e over pairs of unit vectors, so a positive J favours parallel spins.", "The response leaves out the U with which the crystal was relaxed.", "The Curie–Weiss temperature is much rougher than an ordering temperature, and can have the wrong sign where couplings compete.", "A coupling's neighbours are the number of such pairs that an atom of its first site has, on average.", "The remaining notes are on the crystal's structure and ground state.", "r²SCAN+U+rVV10 can choose the wrong magnetic order, or give one to a crystal that really has none."], "caution": "Some of these results are doubtful; see the notes after them.", "structure": {"cell": {"a": 10.633}, "sites": [["K", "8c", 0.25, 0.25, 0.25], ["Na", "2a", 0, 0, 0], ["Mn", "6b", 0, 0.5, 0.5], ["Br", "12d", 0.25, 0, 0.5], ["Br", "12e", 0.2618, 0, 0]], "relaxed_in": "r²SCAN+U+rVV10 (U = 1.7 eV on Mn)", "starting_structure": "a calculated one from the Alexandria database"}, "values": {"curie_temperature_K": 123, "mean_field_temperature_K": 228, "curie_weiss_temperature_K": 228, "model_keeps_the_order": true, "magnon_bandwidth_meV": 56, "mean_spins_with_what_they_induce_μB": {"Mn": 4.67}, "chief_couplings": [{"pair": "Mn–Mn", "distance_Å": 5.32, "neighbours": 4, "J_meV": 15.7}, {"pair": "Mn–Mn", "distance_Å": 7.52, "neighbours": 8, "J_meV": 1.6}, {"pair": "Mn–Mn", "distance_Å": 10.63, "neighbours": 4, "J_meV": -4.6}, {"pair": "Mn–Mn", "distance_Å": 10.63, "neighbours": 2, "J_meV": -0.3}]}, "ground_state": {"method": "r²SCAN+U+rVV10", "program": "dft", "energy_above_hull_meV_per_atom": 64, "magnetic_order": "ferromagnetic"}, "notes_on_the_results": {"notes": ["An oxide or a halide without a gap is often a false metal, whose couplings can be far from the real crystal's.", "In this calculation it is a metal.", "All of one atom's couplings add up to: Mn +58.9 meV. The model fades them out between 12 and 24 Å, and each sum is of the faded ones, though the chief couplings are given whole.", "In the model this order is stable against every small turn, so no spiral, canting or other order lies lower.", "The magnons are from linear spin-wave theory without anisotropy, and the stiffness D of ħω = Dq² is 58 meV Å². That is an exchange stiffness A of 0.54 pJ/m. But the long waves depend too much on distant couplings for that to be given as a value. The higher magnons would be broadened by the electrons' spin flips.", "The response is on a k-mesh of 216 points, with a smearing of 0.1 eV.", "A metal's distant couplings converge slowly. In our test on 142 metals of up to 16 atoms, by the force theorem, a k-mesh 1.5 times as fine, with the couplings faded out by 36 Å, changed the mean-field temperature by a median 1%. It changed those stiffnesses and magnon speeds that we would give as values by a median 3%, and one in ten by over 14%, and it reversed the order's stability against small turns in 9 of the metals.", "The remaining notes are on the crystal's structure and ground state.", "The ground state's Fermi level lies about 0.3 eV below a gap of about 3.0 eV, with 1 hole between them for every 20 atoms. A functional without exact exchange, or a high symmetry, can spread out a carrier that the real crystal traps.", "The crystal comes out as a metal with its U, which suits insulators: a U favours moments, and an order of charges or orbitals that would open a gap can be missed."]}, "run_times": {"this_property": ["r²SCAN single point (20 atoms, 3×3×3 k-mesh, spin-polarised, light settings): 26 s on 4 vCPUs (Intel Xeon).", "r²SCAN single point with exchange couplings (20 atoms, 6×6×6 k-mesh, spin-polarised): 6.9 min on 8 vCPUs (Intel Xeon).", "UppASD, classical Heisenberg Monte Carlo temperature scan with the model's ground state and spin waves (3 spins and 444 couplings per cell, supercells of some thousands of spins): 1.7 min on 2 vCPUs (AMD EPYC).", "Together these used 60 vCPU-minutes."]}}